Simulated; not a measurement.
{"material": "amorphous Si₃N₄", "defect": "Cd in place of Si", "method": "These results are calculated by density functional theory, in the hybrid HSE06 unless a key names another functional. The film is modelled by 6 periodic cells, with no surface, which were chosen from 32 for a low energy, a wide gap and few dangling bonds. First learned NEP potentials quenched them from the melt at about 20 K/ps and a chosen density, with springs against gas molecules, and the learned PET-MAD-S 1.6 annealed those. r²SCAN then aged each by keeping whichever of over 100 local disturbances lowered it, and r²SCAN+rVV10 relaxed it to zero stress. Plain r²SCAN then relaxed its atoms once more. Each site is a random Si atom of a cell. The film only relaxes about the defect, and isn't melted or annealed with it, so an impurity that was there during growth may be bonded otherwise. Our plane-wave PAW DFT code relaxed each charge at fixed volume and spin, first in r²SCAN (500 eV) from distorted starts and from the neighbouring charges' structures, and then in HSE06 (450 eV) from the best of those, at Γ. Spin–orbit coupling and zero-point motion are left out. Charged cells have Kumagai and Oba's correction, and vertical levels that of Gake et al., both in our own code, with the film's dielectric constants from perturbation theory in r²SCAN, at Γ in one to three of its cells.", "known_error": "In our tests, mostly on vacancies, H and main-group guests in oxides and nitrides, a site's thermodynamic level in HSE06 moved by 0.05 eV in VASP at the same structures (root mean square), by 0.2 in a cell four times as large, and by 0.2 with 60% more starts, which moved a mean of six sites by 0.1. Most hardly moved, and a few by 1 eV or more. Those starts moved HSE06's vertical levels by 0.4 eV, and formation energies in both HSE06 and r²SCAN by 0.2, apart from two sites in Si₃N₄. Where we compared them, HSE06's gaps of such cells lay from about 1.5 eV under measured ones (SiO₂ and AlN) to about 1 over (Nb₂O₅), so whether a level near an edge is in a real film's gap isn't settled.", "check_against_measurements": "We found no measured level of an identified defect in an amorphous nitride. In HSE06, eleven vertical levels in amorphous oxides were 0.9 eV from measured absorption, photoemission and detrapping energies (root mean square), which misses our bar of 0.6, though an absorption also has the attraction that these leave out. The error in a change was 1.2 eV, against 2.1 for predicting none. HSE06's thermodynamic levels in two silicate glasses failed against redox potentials in melts: under 80% of pairs were in order, and changes were worse than predicting none. A melt compensates each charge and these cells don't, and the errors follow the defect's charge, by about 1 eV for each unit.", "definitions": "A level is the Fermi level at which two relaxed charges are equal in energy, whatever barrier lies between them. A vertical level keeps the atoms of its first charge, and has no attraction between electron and hole. Each method's edges are its own highest filled and lowest empty levels of the same cell with nothing added. They can be tail states, and they and the film's own traps can lie on the miscoordinated atoms that a fast quench leaves. U is the level at which a charge gains an electron less that at which it loses one. It is given only at sites where every carrier is on or beside the defect, and the spin on the Cd changes in both steps with no bond between anions made or broken, so its mean needn't be the difference of the mean levels. A carrier counts as spread if under about half of it lies in a sphere of 15 atoms' volume. So small a cell can't hold a shallow, hydrogen-like state. A state with no unpaired electron is spin-restricted. Each method has its own state of each charge, which is the lowest that it found, except that one with a spread carrier has to be 0.7 eV lower to count, and one with a carrier trapped elsewhere 0.5 eV. Charges that weren't tried can be lower, as the film itself can trap further carriers. A bond is any contact within 0.45 Å of the covalent radii's sum that no third atom bridges at over 80°. Formation energies have the Fermi level at the method's own valence edge, and exchange atoms with hcp Cd and Si. They leave out what the glass itself gained, where undoing the defect shows a gain. If the Cd held all the change, its formal valence would be the charge plus 4. An atom's spin or share is that in its Voronoi cell.", "charges_tried": ["0", "−1", "−2"], "site": "3 of 6", "place_angstrom": [7.61, 0.29, 7.33], "bonds_of_the_Si_that_was_there_in_r2scan": "N at 1.73, N at 1.74, N at 1.77, N at 1.78 Å", "the_host_cells_atoms_by_number_of_bonds_in_r2scan": {"N": {"2": 2, "3": 58, "4": 4}, "Si": {"4": 46, "5": 2}}, "structure_before_relaxing_made_from_the_r2scan_host": {"lattice_angstrom": [[10.363, -0.041, -0.136], [-0.044, 10.863, -0.003], [-0.137, -0.004, 10.615]], "positions_angstrom": {"N1": [3.04, 2.51, 8.43], "N2": [-0.09, 9.05, 1.24], "N3": [1.96, 9.87, 6.26], "N4": [-0.07, 11.38, 4.75], "N5": [0.28, 3.41, 8.57], "N6": [6.81, 1.57, 6.49], "N7": [0.49, 6.35, 8.91], "N8": [5.92, 7.85, 3.99], "N9": [4.31, 0.57, 6.84], "N10": [3.05, 3.86, 4.14], "N11": [4.93, 1.54, 4.39], "N12": [10.06, 4.34, 0.41], "N13": [9.51, 6.53, 1.94], "N14": [2.11, 1.58, 4.83], "N15": [7.26, 5.48, 0.38], "N16": [8.99, 7.84, 4.51], "N17": [4.69, 0.67, 9.92], "N18": [4.78, 9.0, 10.05], "N19": [0.64, 0.8, 7.42], "N20": [9.69, 5.72, 6.24], "N21": [2.15, 7.24, 5.91], "N22": [6.83, 2.34, 9.8], "N23": [4.6, 6.34, 0.4], "N24": [0.63, 3.12, 2.92], "N25": [9.13, 1.8, 0.97], "N26": [2.05, 4.66, 6.71], "N27": [8.69, 7.51, 9.84], "N28": [7.23, 5.23, 6.66], "N29": [8.1, 3.93, 2.38], "N30": [4.66, 8.51, 6.81], "N31": [4.69, 3.41, 6.43], "N32": [3.4, 6.92, 8.5], "N33": [0.88, 5.75, 4.14], "N34": [4.54, 5.79, 5.53], "N35": [4.69, 3.61, 0.44], "N36": [1.81, 2.39, 0.62], "N37": [10.05, 8.76, 7.19], "N38": [7.55, 8.2, 1.79], "N39": [2.55, 10.18, 0.77], "N40": [6.65, 3.65, 4.76], "N41": [8.69, -0.62, 2.88], "N42": [6.31, 1.79, 1.8], "N43": [3.6, 1.41, 2.37], "N44": [8.1, 1.71, 3.92], "N45": [7.56, 7.81, 6.54], "N46": [8.73, 0.95, 8.56], "N47": [0.87, 8.62, 3.64], "N48": [9.04, 2.95, 6.47], "N49": [3.75, 7.38, 2.89], "N50": [0.96, 0.48, 2.42], "N51": [7.62, 5.99, 4.08], "N52": [3.59, 9.48, 4.52], "N53": [2.67, 10.45, 8.66], "N54": [5.63, 10.14, 2.57], "N55": [8.56, 5.0, 8.76], "N56": [6.17, 7.05, 8.76], "N57": [2.23, 7.42, 0.35], "N58": [7.39, 10.55, 0.2], "N59": [5.56, 5.2, 2.7], "N60": [2.22, 4.71, 9.71], "N61": [8.18, 10.38, 5.86], "N62": [0.71, 9.08, 9.41], "N63": [2.53, 4.99, 1.76], "N64": [6.62, 9.94, 8.14], "Si65": [9.86, 1.98, 7.73], "Si66": [3.51, 10.14, 10.1], "Si67": [7.54, 6.21, 9.46], "Si68": [3.42, 2.16, 3.93], "Si69": [-0.07, 7.1, 3.56], "Si70": [3.61, 1.02, 8.36], "Si71": [1.25, 0.56, 5.87], "Si72": [4.93, 6.43, 3.76], "Si73": [6.28, 8.32, 7.52], "Si74": [5.98, 10.22, 9.72], "Si75": [1.0, 5.84, 5.91], "Si76": [5.22, 0.94, 2.8], "Si77": [3.81, 9.92, 6.21], "Si78": [7.52, 7.58, 3.44], "Si79": [2.05, 8.69, 4.9], "Si80": [8.7, 0.21, 4.36], "Si81": [7.75, 2.52, 5.39], "Si82": [1.98, 3.71, 8.28], "Si83": [2.07, 6.41, 9.5], "Si84": [8.74, 4.54, 7.14], "Si85": [10.15, 4.77, 9.37], "Si86": [2.92, 3.82, 0.46], "Si87": [9.01, 7.86, 0.9], "Si88": [2.27, 0.89, 1.43], "Si89": [0.0, 9.91, 2.71], "Si90": [6.99, 4.6, 3.44], "Si91": [5.61, 5.08, 0.93], "Si92": [0.8, 1.6, 3.7], "Si93": [5.21, 1.77, 6.05], "Si94": [1.71, 4.5, 3.22], "Si95": [7.26, 9.9, 1.81], "Si96": [1.07, 9.98, 7.97], "Si97": [3.63, 7.11, 6.8], "Si98": [0.2, 2.86, 1.2], "Si99": [5.88, 4.57, 6.0], "Si100": [3.42, 4.32, 5.73], "Si101": [7.94, 2.22, 2.23], "Si102": [5.66, 2.2, 0.15], "Si103": [3.22, 6.58, 1.46], "Si104": [8.75, 5.05, 1.27], "Si105": [8.83, 8.81, 6.04], "Si106": [4.71, 7.31, 9.63], "Si107": [1.38, 8.93, 0.37], "Si108": [10.0, 7.84, 8.69], "Si109": [8.15, 6.4, 5.68], "Si110": [8.03, 1.26, 10.16], "Si111": [4.7, 8.87, 3.36], "Cd112": [7.61, 0.29, 7.33]}}, "gap_in_hse06_ev": 4.19, "gap_in_r2scan_ev": 3.3, "levels": [{"charges": "0/−1", "above_valence_edge_in_hse06_ev": 0.97, "below_conduction_edge_in_hse06_ev": 3.21, "above_valence_edge_in_r2scan_ev": 0.05, "notes_on_hse06": ["Here a carrier lies mainly on the film's atoms beyond the defect's first neighbours at charge 0, in a trap that the film has anyway or that the defect made."]}, {"charges": "−1/−2", "above_valence_edge_in_hse06_ev": 0.89, "below_conduction_edge_in_hse06_ev": 3.29, "above_valence_edge_in_r2scan_ev": 0.79, "notes_on_hse06": ["Here the spin changes on the atoms beside the Cd, and hardly on the Cd itself."]}, {"charges": "0/−2", "above_valence_edge_in_hse06_ev": 0.93, "below_conduction_edge_in_hse06_ev": 3.25, "above_valence_edge_in_r2scan_ev": 0.42, "notes_on_hse06": ["Here a carrier lies mainly on the film's atoms beyond the defect's first neighbours at charge 0, in a trap that the film has anyway or that the defect made."]}], "vertical_levels": [{"from_charge": "−1", "to_charge": "−2", "above_valence_edge_in_hse06_ev": 1.8, "below_conduction_edge_in_hse06_ev": 2.39}], "states_in_hse06": [{"charge": "0", "unpaired_electrons": 2, "carriers": "some trapped elsewhere in the film", "lowest_of_the_charges_tried_at_fermi_levels": "below 0.93 eV", "formation_energy_in_r2scan_ev": 6.4, "bonds_of_the_added_Cd": "N at 2.07, N at 2.13, N at 2.18, N at 2.19 Å", "atoms_with_most_spin": [{"atom": "N22", "spin": 0.8, "from_the_added_atom_angstrom": 3.5, "bonds": "Si at 1.70, Si at 1.74 Å"}, {"atom": "N28", "spin": 0.59, "from_the_added_atom_angstrom": 4.9, "bonds": "Si at 1.69, Si at 1.83, Si at 1.83 Å"}, {"atom": "N40", "spin": 0.29, "from_the_added_atom_angstrom": 4.6, "bonds": "Si at 1.67, Si at 1.71, Si at 1.74 Å"}], "other_minima": [{"uncorrected_energy_over_this_in_hse06_ev": 0.21, "unpaired_electrons": 2}], "unpaired_electrons_tried_in_either_method": [0, 2], "starts": {"HSE06": 4, "r²SCAN": 18}, "largest_force_ev_per_angstrom": 0.035, "relaxed_positions_of_atoms_that_moved_over_0.15_angstrom": {"N5": [0.26, 3.6, 8.42], "N6": [6.74, 1.8, 6.59], "N22": [6.94, 2.39, 10.04], "N25": [9.12, 1.82, 1.15], "N28": [7.36, 5.04, 6.57], "N45": [7.59, 7.64, 6.58], "N46": [9.12, 1.15, 9.01], "N56": [6.09, 6.87, 8.73], "N61": [8.01, 10.15, 5.54], "N64": [6.6, 9.59, 8.33], "Si74": [6.0, 10.07, 9.77], "Si84": [8.98, 4.42, 7.16], "Si110": [8.17, 1.21, 10.36], "Cd112": [7.83, 0.21, 7.51]}}, {"charge": "−1", "unpaired_electrons": 1, "carriers": "on or beside the defect", "formation_energy_in_r2scan_ev": 6.45, "correction_included_in_hse06_ev": 0.08, "bonds_of_the_added_Cd": "N at 2.07, N at 2.15, N at 2.20, N at 2.20 Å", "atoms_with_most_spin": [{"atom": "N6", "spin": 0.68, "from_the_added_atom_angstrom": 2.2, "bonds": "Si at 1.69, Si at 1.71, Cd at 2.20 Å"}], "other_minima": [{"uncorrected_energy_over_this_in_hse06_ev": -0.49, "unpaired_electrons": 1, "carriers": "some trapped elsewhere in the film"}], "unpaired_electrons_tried_in_either_method": [1], "starts": {"HSE06": 3, "r²SCAN": 11}, "largest_force_ev_per_angstrom": 0.033, "relaxed_positions_of_atoms_that_moved_over_0.15_angstrom": {"N5": [0.35, 3.54, 8.5], "N25": [9.12, 1.84, 1.12], "N46": [9.21, 1.12, 9.06], "N61": [8.0, 10.21, 5.54], "N64": [6.54, 9.67, 8.31], "Si65": [9.96, 2.01, 7.88], "Si110": [8.11, 1.31, 10.31], "Cd112": [7.97, 0.16, 7.59]}}, {"charge": "−2", "unpaired_electrons": 0, "lowest_of_the_charges_tried_at_fermi_levels": "above 0.93 eV", "formation_energy_in_r2scan_ev": 7.24, "correction_included_in_hse06_ev": 0.57, "bonds_of_the_added_Cd": "N at 2.08, N at 2.12, N at 2.19, N at 2.22 Å", "unpaired_electrons_tried_in_either_method": [0], "starts": {"HSE06": 2, "r²SCAN": 7}, "largest_force_ev_per_angstrom": 0.009, "relaxed_positions_of_atoms_that_moved_over_0.15_angstrom": {"N5": [0.35, 3.53, 8.51], "N6": [6.76, 1.78, 6.52], "N25": [9.13, 1.83, 1.13], "N46": [9.19, 1.13, 9.04], "N56": [6.11, 6.91, 8.75], "N61": [8.02, 10.2, 5.56], "N64": [6.56, 9.65, 8.33], "Si65": [9.95, 2.01, 7.85], "Si110": [8.12, 1.32, 10.3], "Cd112": [7.83, 0.28, 7.56]}}]}